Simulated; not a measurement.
{"formula": "Mg4FeO5", "space_group": "P-1", "property": "effective masses", "method": {"name": "r²SCAN+U without spin–orbit coupling or phonons, as the bare bands' conductivity masses, averaged over each edge's carriers at 300 K", "program": "The DFT code and BoltzTraP2 26.3.1"}, "notes": ["A carrier's mass is the harmonic mean over directions.", "The distance to the next band is the least at one k-point, among the states within 0.1 eV of the edge.", "The moments are held in their order, which a real crystal may have lost at 300 K. Another order, even of nearly the same energy, can halve or double a heavy mass.", "Values are capped at 50 mₑ. A heavier mass is only rough, and the interpolation's noise can make it far too light.", "These masses can depend strongly on the U, and with the same U two codes differed by a quarter in one of our tests. Real carriers in such a crystal may hop as small polarons, which are left out.", "The remaining notes are on the crystal's structure and ground state.", "In our tests on oxides, the gap in r²SCAN with a U missed measured ones by 0.5 eV on average, and was about as often too wide as too narrow.", "r²SCAN+U can choose the wrong magnetic order, or give one to a crystal that really has none.", "With a U, an order of the d orbitals can distort a crystal far more than it really does."], "caution": "Some of these results are doubtful; see the notes after them.", "values": {"electron_mass_mₑ": 5.5, "electron_masses_by_direction_mₑ": {"at 6° from b": 4.2, "at 3° from the normal to the ab plane": 5.9, "at 10° from a": 7.5}, "electron_density_of_states_mass_mₑ": 2.6, "effective_density_of_conduction_states_at_300_K_per_cm3": 1.1e+20, "distance_to_the_next_conduction_band_of_its_spin_eV": 0.01, "hole_mass_mₑ": 18, "hole_masses_by_direction_mₑ": {"at 5° from [101]": 11, "at 29° from [110]": 16, "at 20° from [1−10]": "over 50"}, "hole_density_of_states_mass_mₑ": 18, "effective_density_of_valence_states_at_300_K_per_cm3": 1.8e+21, "distance_to_the_next_valence_band_of_its_spin_eV": 0.78}, "structure": {"cell": {"a": 2.98, "b": 5.162, "c": 6.727, "alpha": 98, "beta": 102.54, "gamma": 105.88}, "sites": [["Mg", "2i", 0.2003, 0.799, 0.6006], ["Mg", "2i", 0.41, 0.6056, 0.2027], ["Fe", "1a", 0, 0, 0], ["O", "1h", 0.5, 0.5, 0.5], ["O", "2i", 0.1038, 0.8991, 0.3065], ["O", "2i", 0.2764, 0.6898, 0.8965]], "relaxed_in": "r²SCAN+U (U = 2.5 eV on Fe)", "starting_structure": "a calculated one from the Materials Project"}, "ground_state": {"method": "r²SCAN+U", "program": "dft", "energy_above_hull_meV_per_atom": 10, "magnetic_order": "antiferromagnetic"}, "notes_on_the_results": {"notes": ["Holes: 10.7 mₑ at 5° from [101], 15.7 at 29° from [110] and 130 at 20° from [1−10], with a harmonic mean of 18.2. Their density-of-states mass, with all bands and valleys, is 17.6 mₑ. At the edge's own wavevector, the next band of its spin lies 0.93 eV lower. Among the states within 0.1 eV of the edge, that vertical distance falls to about 0.78 eV.", "The magnetic cell is twice as large as the crystal's primitive cell. That folds the bands, so the next band can be the same one, brought from another wavevector.", "The remaining notes are on the crystal's structure and ground state.", "The crystal's relaxation began in space group C2/m with 10 atoms in the primitive cell, and didn't keep that symmetry.", "The lowest calculated mixture of competing phases rests on the fitted energy of Fe, with which that metal's compounds are usually off by 0.1 eV for each of its atoms, and seldom by over 0.3. Alloys and other metal-rich compounds of Fe are left out in r²SCAN+U, and one of them might lower the mixture."], "on_the_method": {"known_error": "We have no test on magnets or on bands as narrow as its electrons' and holes', whose masses depend strongly on the functional and the U, and whose real carriers often hop as small polarons."}}, "run_times": {"this_property": ["r²SCAN+U single point with band energies, 5 runs (20 atoms, 240 k-points, spin-polarised): from 28 s (bands at 220 k-points) to 54 s (bands at 320 k-points) on 16 vCPUs (AMD EPYC), summing to 3.2 min.", "BoltzTraP2, band interpolation and Boltzmann transport (20 atoms, 8 bands, 537 irreducible k-points): 13 s on 4 vCPUs (AMD EPYC).", "Together these used 53 vCPU-minutes."]}}